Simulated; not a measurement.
{"formula": "Sc2SnS", "space_group": "R-3m", "property": "electric field gradients and quadrupole couplings", "method": {"name": "r²SCAN", "program": "dft", "known_error": "In our tests on 74 crystals, 83 quadrupole couplings of various elements lay typically 10% from the measured ones, and within 25% four times in five, though small ones can be far off."}, "notes": ["The gradients are for atoms at rest. Vzz is the tensor's principal value of largest size. A coupling is the size of eQVzz/h, for the isotope's tabulated quadrupole moment Q (Stone, IAEA, INDC(NDS)-0833, 2021).", "Spin–orbit coupling is left out, which can move the gradients at and beside Sn. In our tests it moved some heavy elements' by next to nothing, and Bi's in Bi₂Se₃ by over half."], "caution": "Some of these results are doubtful; see the notes after them.", "values": {"sites": {"Sc": {"Vzz_1e21_V_per_m2": -0.58, "asymmetry": 0.0, "Vzz_axis": "along c", "isotope": "45Sc", "quadrupole_coupling_size_MHz": 3.06, "highest_NQR_line_MHz": 0.656}, "Sn": {"Vzz_1e21_V_per_m2": -29.4, "asymmetry": 0.0}, "S": {"Vzz_1e21_V_per_m2": 0.15, "asymmetry": 0.0, "isotope": "33S", "quadrupole_coupling_size_MHz": 0.247, "highest_NQR_line_MHz": 0.124}}}, "structure": {"cell": {"a": 3.617, "c": 22.004}, "sites": [["Sc", "6c", 0, 0, 0.2336], ["Sn", "3a", 0, 0, 0], ["S", "3b", 0, 0, 0.5]], "relaxed_in": "r²SCAN", "starting_structure": "a calculated one from the Alexandria database"}, "ground_state": {"method": "r²SCAN", "program": "dft", "energy_above_hull_meV_per_atom": 81, "magnetic_order": "none"}, "notes_on_the_results": {"notes": ["At Sn and S, a coarser mesh of k-points may change the gradient by up to a quarter, or by 0.04 × 10²¹ V/m² where it is small."]}, "run_times": {"this_property": ["r²SCAN single point with electric field gradients, 2 runs (4 atoms): 8 s (6,125 k-points) and 15 s (12,500 k-points) on 16 vCPUs (AMD EPYC)."]}}